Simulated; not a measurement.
{"formula": "Ta14NbV", "space_group": "Cmmm", "property": "relaxed structure and formation energy", "method": {"name": "r²SCAN", "program": "dft", "known_error": "On magnetic metals in our tests, it missed measured formation enthalpies by 0.08 eV per atom and volumes by 2% on average. Its competing phases and elements may have used any of our builds. Put on one zero, their energies agreed within 0.13 meV per atom in nine of ten, but about one magnetic run in fifty ended in another state."}, "notes": ["A learned potential took the relaxation's first steps, and DFT finished it. No distortion of lower symmetry was looked for, except any that an order of spins or orbitals brings, so the crystal may be unstable against one.", "The values with spin–orbit coupling rest on a further run, with no atom moved and the spins started along c. All the others leave it out.", "The hull is built from a list of measured and predicted phases of these elements, in the same method. Most of those were relaxed by a learned potential and then loosely by DFT, which in a few left the potential's cell as it was.", "In our tests the cohesive energies of 22 transition metals missed by 0.4 eV per atom on average, and a compound carries its elements' errors in proportion.", "The states at the Fermi level are averaged over about 0.1 eV.", "A label such as Ta1 counts that element's sites, in the structure's order.", "The formation energy is relative to bcc Ta, bcc Nb and bcc V.", "Our list of phases has no other structure of this formula, so none was compared.", "r²SCAN can give a metal moments that are too large, or that the real one lacks, and can choose the wrong order."], "caution": "Some of these results are doubtful; see the notes after them.", "values": {"formation_energy_eV_per_atom": 0.008, "energy_above_hull_meV_per_atom": 29, "cohesive_energy_eV_per_atom": 7.65, "band_gap_eV": 0.0, "states_at_fermi_level_per_eV_per_atom": 1.16, "unenhanced_sommerfeld_coefficient_mJ_per_K2_per_mol_of_atoms": 2.74, "density_g_per_cm3": 15.59, "volume_Å3_per_atom": 17.82, "magnetic_order": "antiferromagnetic", "kind_of_order_is_decided_in_this_method": false, "net_moment_μB_per_formula_unit": 0.0, "formation_energy_with_spin_orbit_eV_per_atom": 0.006, "band_gap_with_spin_orbit_eV": 0.0, "states_at_fermi_level_with_spin_orbit_per_eV_per_atom": 1.19, "dimensions_of_bonding": 3, "is_polar": false, "nearest_neighbours_Å": {"Ta–V": 2.8, "Ta–Nb": 2.81, "Ta–Ta": 2.84}, "neighbours": {"Ta1, Ta2 and Ta3": "14 Ta (8 at 2.84 to 2.89 and 6 at 3.27 to 3.33 Å)", "Ta4": "2 Nb at 2.85 Å, 2 V at 2.85 Å and 10 Ta (4 at 2.86, 4 at 3.26 and 2 at 3.29 Å)", "Ta5": "12 Ta (8 at 2.84 to 2.87 and 4 at 3.27 to 3.29 Å), 1 V at 3.29 Å and 1 Nb at 3.31 Å", "Ta6": "1 V at 2.80 Å, 1 Nb at 2.81 Å and 12 Ta (6 at 2.84 to 2.89 and 6 at 3.26 to 3.33 Å)", "Nb": "12 Ta (4 at 2.81, 4 at 2.85 and 4 at 3.31 Å) and 2 V at 3.29 Å", "V": "12 Ta (4 at 2.80, 4 at 2.85 and 4 at 3.29 Å) and 2 Nb at 3.29 Å"}, "lowest_mixture_of_other_formulas": [{"formula": "Ta", "space_group": "P-42_1m", "share_of_atoms": 0.802, "formation_energy_eV_per_atom": -0.01, "lies_below_the_elements_reference": true, "structure_is_from": "the Materials Project"}, {"formula": "Ta2Nb3", "space_group": "C2/m", "share_of_atoms": 0.104, "formation_energy_eV_per_atom": -0.005, "structure_is_by_analogy": true}, {"formula": "TaV2", "space_group": "P6_3/mmc", "share_of_atoms": 0.094, "formation_energy_eV_per_atom": -0.136, "structure_is_by_analogy": true}], "energy_above_that_mixture_meV_per_atom": 29}, "structure": {"cell": {"a": 6.579, "b": 9.318, "c": 9.303}, "sites": [["Ta", "2a", 0, 0, 0], ["Ta", "2b", 0.5, 0, 0], ["Ta", "4e", 0.25, 0.25, 0], ["Ta", "4f", 0.25, 0.25, 0.5], ["Ta", "8n", 0, 0.2486, 0.2488], ["Ta", "8o", 0.2492, 0, 0.2556], ["Nb", "2c", 0.5, 0, 0.5], ["V", "2d", 0, 0, 0.5]], "relaxed_in": "r²SCAN", "before_relaxation": {"source": "a calculated one from the Alexandria database", "space_group": "Cmmm", "cell": {"a": 6.625, "b": 9.356, "c": 9.335}, "sites": [["Ta", "2a", 0, 0, 0], ["Ta", "2b", 0.5, 0, 0], ["Ta", "4e", 0.25, 0.25, 0], ["Ta", "4f", 0.25, 0.25, 0.5], ["Ta", "8n", 0, 0.249, 0.2494], ["Ta", "8o", 0.2474, 0, 0.2567], ["Nb", "2c", 0.5, 0, 0.5], ["V", "2d", 0, 0, 0.5]]}}, "notes_on_the_results": {"notes": ["The TaV₂ in the mixture lies 15 meV per atom below a measured form, which is in space group Fd-3m (COD 1527465).", "The relaxed crystal is itself among the listed phases, one from Alexandria.", "The magnetic order is undecided, since the lowest states are too close to rank with confidence."]}, "run_times": {"relaxation_and_ground_state": ["The learned potential PET-OMat, first guess at the structure, which DFT may not use (16 atoms): 8 s on 4 vCPUs (AMD EPYC).", "r²SCAN single point, 2 runs (16 atoms): 24 s (108 k-points, light settings) and 33 s (32 k-points, spin-polarised) on 4 vCPUs (Intel Xeon).", "r²SCAN single point, 11 runs (spin-polarised): from 17 s (16 atoms, 144 k-points, light settings) to 3.7 min (32 atoms, 400 k-points) on 16 vCPUs (Intel Xeon), summing to 12 min.", "r²SCAN relaxation (16 atoms, 144 k-points, spin-polarised, 5 steps): 79 s on 16 vCPUs (Intel Xeon).", "r²SCAN single point with band energies (32 atoms, 400 k-points, bands at 94 k-points, spin-polarised): 4.7 min on 16 vCPUs (Intel Xeon).", "r²SCAN single point with density of states (32 atoms, 50 k-points, 400-point k-mesh for the density of states, spin-polarised): 2.1 min on 16 vCPUs (Intel Xeon).", "r²SCAN+SOC single point with density of states (32 atoms, 50 k-points, 400-point k-mesh for the density of states): 8.6 min on 16 vCPUs (Intel Xeon).", "Together these used 7.8 vCPU-hours."]}}